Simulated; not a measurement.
{"formula": "Ba3SrZn2W2O12", "space_group": "R3m", "property": "Seebeck coefficient against doping and temperature", "of": {"carriers": "electrons"}, "method": {"name": "Boltzmann equation at a constant relaxation time, on HSE06's bands with spin–orbit coupling, as our own script fitted them to its levels and r²SCAN's", "program": "The DFT code and BoltzTraP2 26.3.1", "known_error": "In our only tests with gaps over 1 eV in r²SCAN, on three oxides and TiCoSb, whose gaps reach 2.2 eV, it fell short of all 14 measured coefficients, typically by a third."}, "notes": ["BoltzTraP2 interpolated the bands from 141 k-points that symmetry leaves distinct, and misses further points near the edges by about 3 meV.", "Each mass is that of one parabolic band with as many electrons and the same conductivity or Seebeck coefficient.", "The values without an axis are for grains of all orientations side by side.", "While one sign of carrier conducts, the coefficient depends on how the relaxation time changes with energy, and not on its length. The second set of values has scattering in proportion to the density of states, which in doped crystals missed measurements by more, nearly always falling short, and sometimes had the wrong sign.", "Doping only moves the Fermi level in the static crystal's bands, which is crude at 10²¹ per cm³. Phonon drag and polarons are left out, and whether the crystal can be so doped or so heated isn't calculated.", "The remaining notes are on the crystal's structure and ground state.", "In a wide-gap oxide of Ti, V, Nb, Ta, Mo or W, the gap in r²SCAN is typically 0 to 15% below the measured edge of absorption, by our tests."], "caution": "Some of these results are doubtful; see the notes after them.", "values": {"net_doping_per_cm3": [1e+18, 1e+19, 1e+20, 1e+21], "seebeck_coefficient_microvolt_per_K": {"300 K": [-665, -467, -273, -104], "600 K": [-746, -548, -350, -160], "900 K": [-787, -589, -391, -195]}, "seebeck_coefficient_with_scattering_by_density_of_states_microvolt_per_K": {"300 K": [-606, -409, -217, -57], "600 K": [-691, -492, -295, -107], "900 K": [-739, -540, -342, -148]}, "seebeck_coefficient_by_axis_microvolt_per_K": {"a": {"300 K": [-664, -466, -272, -102], "600 K": [-745, -546, -349, -158], "900 K": [-786, -588, -390, -195]}, "c": {"300 K": [-666, -468, -274, -107], "600 K": [-749, -551, -354, -163], "900 K": [-789, -590, -392, -196]}}, "conductivity_over_relaxation_time_1e18_per_ohm_m_s": {"300 K": [0.017, 0.17, 1.6, 15], "600 K": [0.013, 0.13, 1.3, 11], "900 K": [0.0094, 0.093, 0.92, 8.3]}, "conductivity_over_relaxation_time_by_axis_1e18_per_ohm_m_s": {"a": {"300 K": [0.017, 0.17, 1.6, 14], "600 K": [0.013, 0.13, 1.2, 11], "900 K": [0.0092, 0.092, 0.91, 8.1]}, "c": {"300 K": [0.017, 0.17, 1.6, 15], "600 K": [0.013, 0.13, 1.3, 12], "900 K": [0.0097, 0.097, 0.96, 8.6]}}, "fermi_level_above_the_conduction_band_bottom_eV": {"300 K": [-0.14, -0.08, -0.01, 0.08], "600 K": [-0.33, -0.21, -0.09, 0.04], "900 K": [-0.56, -0.38, -0.2, -0.01]}, "conductivity_mass_in_electron_masses": {"300 K": [1.7, 1.7, 1.7, 1.9], "600 K": [2.2, 2.2, 2.2, 2.5], "900 K": [3.0, 3.0, 3.0, 3.4]}, "seebeck_mass_in_electron_masses": {"300 K": [3.8, 3.8, 3.8, 3.8], "600 K": [3.5, 3.5, 3.5, 3.3], "900 K": [3.2, 3.2, 3.2, 3.1]}, "highest_power_factor_over_relaxation_time_1e10_W_per_m_K2_s": {"300 K": 17, "600 K": 29, "900 K": 32}, "doping_at_that_power_factor_per_cm3": {"300 K": 5e+20, "600 K": 8e+20, "900 K": 1e+21}, "seebeck_coefficient_at_that_power_factor_microvolt_per_K": {"300 K": -149, "600 K": -181, "900 K": -195}, "gap_of_these_bands_eV": 4.44}, "structure": {"cell": {"a": 5.716, "c": 27.984}, "sites": [["Ba", "3a", 0, 0, 0], ["Ba", "3a", 0, 0, 0.2499], ["Ba", "3a", 0, 0, 0.4997], ["Sr", "3a", 0, 0, 0.7498], ["Zn", "3a", 0, 0, 0.1246], ["Zn", "3a", 0, 0, 0.6251], ["W", "3a", 0, 0, 0.3756], ["W", "3a", 0, 0, 0.8739], ["O", "9b", 0.1576, 0.8424, 0.8339], ["O", "9b", 0.1599, 0.8401, 0.3362], ["O", "9b", 0.1745, 0.8255, 0.0816], ["O", "9b", 0.1748, 0.8252, 0.5806]], "relaxed_in": "r²SCAN", "starting_structure": "a calculated one from the Materials Project"}, "ground_state": {"method": "r²SCAN", "program": "dft", "energy_above_hull_meV_per_atom": 6, "magnetic_order": "none"}, "notes_on_the_results": {"notes": ["The bands are r²SCAN's, corrected by a fit to HSE06's own levels at 58 k-points. Near the edges the fit misses a point that is left out of it by about 22 meV, on average.", "The bands have a gap of 4.44 eV, against a gap of 3.31 eV in r²SCAN with spin–orbit coupling.", "Within 0.3 eV of their bottom, the conduction bands have minima at the zone-boundary point k = (0, 0.5, 1) (3 valleys), at Γ (one valley, 0.20 eV higher), at a point near k = (0.17, 0.17, 1.5) (6 valleys, in one spin–orbit branch, 0.22 eV higher), at the zone-boundary point k = (0.5, 0, 0.5) (3 valleys, 0.23 eV higher) and further off at other points. Here k is in the reciprocal axes of the conventional cell. Near the valence band's top the fit misses one of HSE06's own levels by 84 meV. Valleys with a barrier of under 15 meV between them count as one. Where the coupling parts the spins, a valley that is named for a point may lie beside it.", "The highest power factor is sought among the dopings of 10¹⁷ to 10²¹ per cm³ that give the coefficient the carriers' own sign, and leave the Fermi level within 0.5 eV of the gap. At 900 K it is still rising at one of those limits."]}, "run_times": {"this_property": ["r²SCAN+SOC single point with band energies, 6 runs (20 atoms, 32 k-points): from 16 s (bands at 6 k-points) to 64 s (bands at 70 k-points) on 16 vCPUs (AMD EPYC), summing to 3.1 min.", "Gaussian-process model of a hybrid's correction to the bands, 5 runs: 1 to 4 s each on 4 vCPUs (Intel Xeon), summing to 12 s.", "HSE06+SOC single point with band energies, 5 runs (20 atoms, 16 k-points, light settings): from 4.5 min (bands at 9 k-points) to 5.1 min (bands at 12 k-points) on 16 vCPUs (AMD EPYC), summing to 24 min.", "BoltzTraP2, band interpolation and Boltzmann transport (20 atoms, 40 bands, 141 irreducible k-points): 10 s on 4 vCPUs (AMD EPYC).", "BoltzTraP2, band interpolation and search for valleys (20 atoms, 40 bands, 141 irreducible k-points): 5 s on 4 vCPUs (AMD EPYC).", "Together these used 7.3 vCPU-hours."]}}